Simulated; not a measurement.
{"series": "The structure and bands of amorphous Ga–Zn oxides", "what_changes": "Zn's share of the cations, and the rate of cooling where the members' names differ in it", "about": "These values are gathered from the members' own records, and the series may have further members that aren't given here. A pair of members is compared in the methods that have both. The methods disagree on it if two put it in opposite orders, each by more than any stated margin, and it's otherwise too close to tell if one is within that margin. Signs are counted likewise. A percentage is null where the mean size is within the margin. Agreement between methods doesn't show that they're right.", "quantities": [{"quantity": "gap, in eV", "methods_and_checks": ["Plane-wave PAW calculations in the DFT code, on periodic amorphous cells of about 72 metal atoms, which a learned potential quenched and r²SCAN relaxed. The other methods are single points there, and the nuclei are at rest. DD-PBE0 has 1/ε∞ of exact exchange, and HISS is a double range-separated hybrid. DD-RSH-CAM has Thomas and Fermi's range here, counting the d shells, which isn't fitted to ε(q) as the published method's is. Each value is from six to eight cells, which the methods share, so they can agree on a difference that is only the cells' scatter. Cells that began to crystallise were dropped, and r²SCAN aged the rest by keeping the lower forms that passing defects set off. Real films are sputtered or grown, and not quenched. The gap is from the highest filled level to the lowest empty one. The former is a localised tail state, so it isn't a Tauc gap. Before any ageing, eight cells of InGaZnO₄ that were three times as large had mean gaps at Γ 11 ± 4% narrower in r²SCAN and 7 ± 2% in HSE06 than eight of this size (with standard errors). So the gap isn't converged in size, probably since a larger cell holds a deeper tail state. Against measured films, r²SCAN's densities of InGaZnO₄, In₂O₃ and Ga₂O₃ were 2.3% off and the peaks of six bond lengths 0.9% (root mean squares), within our bars of 5 and 2%. Ten measured gaps, of eight compositions from In:Ga:Zn 1:0:1 to Ga₂O₃, were compared with the nearest of ours. On average HSE06's were 21% too narrow, which misses our bar of 15%, r²SCAN's 56%, TASK's 25% and those of G₀W₀ on r²SCAN 6%, while HISS's were 8% too wide, DD-PBE0's 9% and DD-RSH-CAM's 34%. A measured gap is an extrapolated onset, which leaves out the tail states that set these. HSE06's changes with composition were off by 18% of the measured changes (0.14 eV), within our bar of 50%. With no bar set, for InGaZnO₄ and Ga₂O₃ the root of DD-PBE0's ε∞ was 3 to 5% under the refractive index at 620 to 980 nm, and that ε∞ with the ions' part was 1 and 10% over the static permittivity. The masses and edges weren't checked."], "members": [{"member": "In:Ga:Zn = 0:1:0, cooled at 10 K/ps", "note": "r²SCAN's standard error over 8 cells is 0.04. The two DD hybrids take 1/ε∞ = 0.307.", "r²SCAN": 2.41, "TASK": 3.61, "HSE06": 3.57, "HISS": 4.62, "DD-PBE0": 4.87, "DD-RSH-CAM": 5.63, "G₀W₀ on r²SCAN": 4.28}, {"member": "In:Ga:Zn = 0:5:1, cooled at 10 K/ps", "note": "r²SCAN's standard error over 8 cells is 0.03. The two DD hybrids take 1/ε∞ = 0.309.", "r²SCAN": 2.2, "TASK": 3.37, "HSE06": 3.41, "HISS": 4.39, "DD-PBE0": 4.72, "DD-RSH-CAM": 5.53, "G₀W₀ on r²SCAN": 4.17}, {"member": "In:Ga:Zn = 0:2:1, cooled at 10 K/ps", "note": "r²SCAN's standard error over 8 cells is 0.08. The two DD hybrids take 1/ε∞ = 0.313.", "r²SCAN": 1.87, "TASK": 2.99, "HSE06": 3.1, "HISS": 4.05, "DD-PBE0": 4.44, "DD-RSH-CAM": 5.25, "G₀W₀ on r²SCAN": 3.84}, {"member": "In:Ga:Zn = 0:1:1, cooled at 10 K/ps", "note": "r²SCAN's standard error over 8 cells is 0.07. The two DD hybrids take 1/ε∞ = 0.306.", "r²SCAN": 1.71, "TASK": 2.8, "HSE06": 2.94, "HISS": 3.86, "DD-PBE0": 4.21, "DD-RSH-CAM": 5.03, "G₀W₀ on r²SCAN": 3.6}, {"member": "In:Ga:Zn = 0:1:2, cooled at 30 K/ps", "note": "r²SCAN's standard error over 7 cells is 0.04. The two DD hybrids take 1/ε∞ = 0.302.", "r²SCAN": 1.54, "TASK": 2.59, "HSE06": 2.76, "HISS": 3.67, "DD-PBE0": 3.98, "DD-RSH-CAM": 4.81, "G₀W₀ on r²SCAN": 3.38}, {"member": "In:Ga:Zn = 0:1:5, cooled at 30 K/ps", "note": "r²SCAN's standard error over 7 cells is 0.01. The two DD hybrids take 1/ε∞ = 0.288.", "r²SCAN": 1.33, "TASK": 2.33, "HSE06": 2.52, "HISS": 3.41, "DD-PBE0": 3.59, "DD-RSH-CAM": 4.42, "G₀W₀ on r²SCAN": 3.0}], "agreement": {"margin": 0.1, "all methods": {"on_each_member's_sign": {"agree": 6, "disagree": 0}, "on_each_pair's_order": {"agree": 14, "disagree": 0, "too_close_to_tell": 1}}, "TASK against r²SCAN": {"on_each_member's_sign": {"agree": 6, "disagree": 0}, "on_each_pair's_order": {"agree": 15, "disagree": 0}, "mean_difference": 1.1, "mean_absolute_difference_as_percent_of_the_mean_size": 59.9, "mean_absolute_difference_in_changes_between_members_as_percent_of_their_mean_size": 18.4}, "HSE06 against r²SCAN": {"on_each_member's_sign": {"agree": 6, "disagree": 0}, "on_each_pair's_order": {"agree": 15, "disagree": 0}, "mean_difference": 1.21, "mean_absolute_difference_as_percent_of_the_mean_size": 65.5, "mean_absolute_difference_in_changes_between_members_as_percent_of_their_mean_size": 6.4}, "HISS against r²SCAN": {"on_each_member's_sign": {"agree": 6, "disagree": 0}, "on_each_pair's_order": {"agree": 15, "disagree": 0}, "mean_difference": 2.16, "mean_absolute_difference_as_percent_of_the_mean_size": 117.0, "mean_absolute_difference_in_changes_between_members_as_percent_of_their_mean_size": 11.4}, "DD-PBE0 against r²SCAN": {"on_each_member's_sign": {"agree": 6, "disagree": 0}, "on_each_pair's_order": {"agree": 15, "disagree": 0}, "mean_difference": 2.46, "mean_absolute_difference_as_percent_of_the_mean_size": 133.4, "mean_absolute_difference_in_changes_between_members_as_percent_of_their_mean_size": 24.3}, "DD-RSH-CAM against r²SCAN": {"on_each_member's_sign": {"agree": 6, "disagree": 0}, "on_each_pair's_order": {"agree": 14, "disagree": 0, "too_close_to_tell": 1}, "mean_difference": 3.27, "mean_absolute_difference_as_percent_of_the_mean_size": 177.3, "mean_absolute_difference_in_changes_between_members_as_percent_of_their_mean_size": 24.3}, "G₀W₀ on r²SCAN against r²SCAN": {"on_each_member's_sign": {"agree": 6, "disagree": 0}, "on_each_pair's_order": {"agree": 15, "disagree": 0}, "mean_difference": 1.87, "mean_absolute_difference_as_percent_of_the_mean_size": 101.4, "mean_absolute_difference_in_changes_between_members_as_percent_of_their_mean_size": 25.3}}}, {"quantity": "valence edge against a reference at the O atoms, in eV", "methods_and_checks": ["Plane-wave PAW calculations in the DFT code, on periodic amorphous cells of about 72 metal atoms, which a learned potential quenched and r²SCAN relaxed. The other methods are single points there, and the nuclei are at rest. DD-PBE0 has 1/ε∞ of exact exchange, and HISS is a double range-separated hybrid. DD-RSH-CAM has Thomas and Fermi's range here, counting the d shells, which isn't fitted to ε(q) as the published method's is. Each value is from six to eight cells, which the methods share, so they can agree on a difference that is only the cells' scatter. Cells that began to crystallise were dropped, and r²SCAN aged the rest by keeping the lower forms that passing defects set off. Real films are sputtered or grown, and not quenched. An edge's zero is the electrostatic potential within 0.5 Å of the O nuclei, less the free atom's, as a mean. It depends on the PAW datasets, so only changes between films in one method mean anything. Those aren't band offsets, since the zero moves with O's neighbours, as a core level does. Before any ageing, eight cells of InGaZnO₄ that were three times as large had mean gaps at Γ 11 ± 4% narrower in r²SCAN and 7 ± 2% in HSE06 than eight of this size (with standard errors). So the gap isn't converged in size, probably since a larger cell holds a deeper tail state."], "members": [{"member": "In:Ga:Zn = 0:1:0, cooled at 10 K/ps", "note": "r²SCAN's standard error over 8 cells is 0.03. The two DD hybrids take 1/ε∞ = 0.307.", "r²SCAN": -10.23, "TASK": -10.78, "HSE06": -11.03, "HISS": -12.1, "DD-PBE0": -11.87, "DD-RSH-CAM": -12.6}, {"member": "In:Ga:Zn = 0:5:1, cooled at 10 K/ps", "note": "r²SCAN's standard error over 8 cells is 0.03. The two DD hybrids take 1/ε∞ = 0.309.", "r²SCAN": -10.15, "TASK": -10.64, "HSE06": -10.99, "HISS": -12.01, "DD-PBE0": -11.84, "DD-RSH-CAM": -12.64}, {"member": "In:Ga:Zn = 0:2:1, cooled at 10 K/ps", "note": "r²SCAN's standard error over 8 cells is 0.08. The two DD hybrids take 1/ε∞ = 0.313.", "r²SCAN": -9.95, "TASK": -10.42, "HSE06": -10.82, "HISS": -11.83, "DD-PBE0": -11.7, "DD-RSH-CAM": -12.51}, {"member": "In:Ga:Zn = 0:1:1, cooled at 10 K/ps", "note": "r²SCAN's standard error over 8 cells is 0.07. The two DD hybrids take 1/ε∞ = 0.306.", "r²SCAN": -9.95, "TASK": -10.42, "HSE06": -10.83, "HISS": -11.83, "DD-PBE0": -11.66, "DD-RSH-CAM": -12.49}, {"member": "In:Ga:Zn = 0:1:2, cooled at 30 K/ps", "note": "r²SCAN's standard error over 7 cells is 0.04. The two DD hybrids take 1/ε∞ = 0.302.", "r²SCAN": -9.98, "TASK": -10.45, "HSE06": -10.86, "HISS": -11.87, "DD-PBE0": -11.66, "DD-RSH-CAM": -12.51}, {"member": "In:Ga:Zn = 0:1:5, cooled at 30 K/ps", "note": "r²SCAN's standard error over 7 cells is 0.02. The two DD hybrids take 1/ε∞ = 0.288.", "r²SCAN": -9.98, "TASK": -10.47, "HSE06": -10.86, "HISS": -11.88, "DD-PBE0": -11.55, "DD-RSH-CAM": -12.43}], "agreement": {"margin": 0.09, "all methods": {"on_each_member's_sign": {"agree": 6, "disagree": 0}, "on_each_pair's_order": {"agree": 6, "disagree": 0, "too_close_to_tell": 9}}, "TASK against r²SCAN": {"on_each_member's_sign": {"agree": 6, "disagree": 0}, "on_each_pair's_order": {"agree": 8, "disagree": 0, "too_close_to_tell": 7}, "mean_difference": -0.49, "mean_absolute_difference_as_percent_of_the_mean_size": 4.9, "mean_absolute_difference_in_changes_between_members_as_percent_of_their_mean_size": 24.0}, "HSE06 against r²SCAN": {"on_each_member's_sign": {"agree": 6, "disagree": 0}, "on_each_pair's_order": {"agree": 8, "disagree": 0, "too_close_to_tell": 7}, "mean_difference": -0.858, "mean_absolute_difference_as_percent_of_the_mean_size": 8.5, "mean_absolute_difference_in_changes_between_members_as_percent_of_their_mean_size": 26.5}, "HISS against r²SCAN": {"on_each_member's_sign": {"agree": 6, "disagree": 0}, "on_each_pair's_order": {"agree": 8, "disagree": 0, "too_close_to_tell": 7}, "mean_difference": -1.88, "mean_absolute_difference_as_percent_of_the_mean_size": 18.7, "mean_absolute_difference_in_changes_between_members_as_percent_of_their_mean_size": 13.0}, "DD-PBE0 against r²SCAN": {"on_each_member's_sign": {"agree": 6, "disagree": 0}, "on_each_pair's_order": {"agree": 8, "disagree": 0, "too_close_to_tell": 7}, "mean_difference": -1.67, "mean_absolute_difference_as_percent_of_the_mean_size": 16.7, "mean_absolute_difference_in_changes_between_members_as_percent_of_their_mean_size": 56.0}, "DD-RSH-CAM against r²SCAN": {"on_each_member's_sign": {"agree": 6, "disagree": 0}, "on_each_pair's_order": {"agree": 6, "disagree": 0, "too_close_to_tell": 9}, "mean_difference": -2.49, "mean_absolute_difference_as_percent_of_the_mean_size": 24.8, "mean_absolute_difference_in_changes_between_members_as_percent_of_their_mean_size": 63.0}}}, {"quantity": "conduction edge against a reference at the O atoms, in eV", "methods_and_checks": ["Plane-wave PAW calculations in the DFT code, on periodic amorphous cells of about 72 metal atoms, which a learned potential quenched and r²SCAN relaxed. The other methods are single points there, and the nuclei are at rest. DD-PBE0 has 1/ε∞ of exact exchange, and HISS is a double range-separated hybrid. DD-RSH-CAM has Thomas and Fermi's range here, counting the d shells, which isn't fitted to ε(q) as the published method's is. Each value is from six to eight cells, which the methods share, so they can agree on a difference that is only the cells' scatter. Cells that began to crystallise were dropped, and r²SCAN aged the rest by keeping the lower forms that passing defects set off. Real films are sputtered or grown, and not quenched. An edge's zero is the electrostatic potential within 0.5 Å of the O nuclei, less the free atom's, as a mean. It depends on the PAW datasets, so only changes between films in one method mean anything. Those aren't band offsets, since the zero moves with O's neighbours, as a core level does."], "members": [{"member": "In:Ga:Zn = 0:1:0, cooled at 10 K/ps", "note": "r²SCAN's standard error over 8 cells is 0.01. The two DD hybrids take 1/ε∞ = 0.307.", "r²SCAN": -7.83, "TASK": -7.17, "HSE06": -7.47, "HISS": -7.48, "DD-PBE0": -7.0, "DD-RSH-CAM": -6.98}, {"member": "In:Ga:Zn = 0:5:1, cooled at 10 K/ps", "note": "r²SCAN's standard error over 8 cells is 0.01. The two DD hybrids take 1/ε∞ = 0.309.", "r²SCAN": -7.94, "TASK": -7.28, "HSE06": -7.58, "HISS": -7.62, "DD-PBE0": -7.12, "DD-RSH-CAM": -7.1}, {"member": "In:Ga:Zn = 0:2:1, cooled at 10 K/ps", "note": "r²SCAN's standard error over 8 cells is 0.008. The two DD hybrids take 1/ε∞ = 0.313.", "r²SCAN": -8.08, "TASK": -7.42, "HSE06": -7.72, "HISS": -7.78, "DD-PBE0": -7.26, "DD-RSH-CAM": -7.26}, {"member": "In:Ga:Zn = 0:1:1, cooled at 10 K/ps", "note": "r²SCAN's standard error over 8 cells is 0.007. The two DD hybrids take 1/ε∞ = 0.306.", "r²SCAN": -8.24, "TASK": -7.62, "HSE06": -7.89, "HISS": -7.97, "DD-PBE0": -7.45, "DD-RSH-CAM": -7.46}, {"member": "In:Ga:Zn = 0:1:2, cooled at 30 K/ps", "note": "r²SCAN's standard error over 7 cells is 0.005. The two DD hybrids take 1/ε∞ = 0.302.", "r²SCAN": -8.43, "TASK": -7.86, "HSE06": -8.1, "HISS": -8.2, "DD-PBE0": -7.68, "DD-RSH-CAM": -7.71}, {"member": "In:Ga:Zn = 0:1:5, cooled at 30 K/ps", "note": "r²SCAN's standard error over 7 cells is 0.01. The two DD hybrids take 1/ε∞ = 0.288.", "r²SCAN": -8.66, "TASK": -8.14, "HSE06": -8.33, "HISS": -8.46, "DD-PBE0": -7.96, "DD-RSH-CAM": -8.0}], "agreement": {"margin": 0.03, "all methods": {"on_each_member's_sign": {"agree": 6, "disagree": 0}, "on_each_pair's_order": {"agree": 15, "disagree": 0}}, "TASK against r²SCAN": {"on_each_member's_sign": {"agree": 6, "disagree": 0}, "on_each_pair's_order": {"agree": 15, "disagree": 0}, "mean_difference": 0.615, "mean_absolute_difference_as_percent_of_the_mean_size": 7.5, "mean_absolute_difference_in_changes_between_members_as_percent_of_their_mean_size": 17.5}, "HSE06 against r²SCAN": {"on_each_member's_sign": {"agree": 6, "disagree": 0}, "on_each_pair's_order": {"agree": 15, "disagree": 0}, "mean_difference": 0.348, "mean_absolute_difference_as_percent_of_the_mean_size": 4.2, "mean_absolute_difference_in_changes_between_members_as_percent_of_their_mean_size": 4.3}, "HISS against r²SCAN": {"on_each_member's_sign": {"agree": 6, "disagree": 0}, "on_each_pair's_order": {"agree": 15, "disagree": 0}, "mean_difference": 0.278, "mean_absolute_difference_as_percent_of_the_mean_size": 3.4, "mean_absolute_difference_in_changes_between_members_as_percent_of_their_mean_size": 18.2}, "DD-PBE0 against r²SCAN": {"on_each_member's_sign": {"agree": 6, "disagree": 0}, "on_each_pair's_order": {"agree": 15, "disagree": 0}, "mean_difference": 0.785, "mean_absolute_difference_as_percent_of_the_mean_size": 9.6, "mean_absolute_difference_in_changes_between_members_as_percent_of_their_mean_size": 15.4}, "DD-RSH-CAM against r²SCAN": {"on_each_member's_sign": {"agree": 6, "disagree": 0}, "on_each_pair's_order": {"agree": 15, "disagree": 0}, "mean_difference": 0.778, "mean_absolute_difference_as_percent_of_the_mean_size": 9.5, "mean_absolute_difference_in_changes_between_members_as_percent_of_their_mean_size": 23.4}}}, {"quantity": "electron's effective mass, in m₀", "methods_and_checks": ["Plane-wave PAW calculations in the DFT code, on periodic amorphous cells of about 72 metal atoms, which a learned potential quenched and r²SCAN relaxed. The other methods are single points there, and the nuclei are at rest. Each value is from six to eight cells, which the methods share, so they can agree on a difference that is only the cells' scatter. Cells that began to crystallise were dropped, and r²SCAN aged the rest by keeping the lower forms that passing defects set off. Real films are sputtered or grown, and not quenched. The mass is the mean of three at the conduction band's minimum, with no carriers."], "members": [{"member": "In:Ga:Zn = 0:1:0, cooled at 10 K/ps", "note": "r²SCAN's standard error over 8 cells is 0.002.", "r²SCAN": 0.284, "TASK": 0.334, "HSE06": 0.298}, {"member": "In:Ga:Zn = 0:5:1, cooled at 10 K/ps", "note": "r²SCAN's standard error over 8 cells is 0.001.", "r²SCAN": 0.281, "TASK": 0.332, "HSE06": 0.298}, {"member": "In:Ga:Zn = 0:2:1, cooled at 10 K/ps", "note": "r²SCAN's standard error over 8 cells is 0.002.", "r²SCAN": 0.282, "TASK": 0.337, "HSE06": 0.303}, {"member": "In:Ga:Zn = 0:1:1, cooled at 10 K/ps", "note": "r²SCAN's standard error over 8 cells is 0.002.", "r²SCAN": 0.27, "TASK": 0.326, "HSE06": 0.295}, {"member": "In:Ga:Zn = 0:1:2, cooled at 30 K/ps", "note": "r²SCAN's standard error over 7 cells is 0.003.", "r²SCAN": 0.263, "TASK": 0.324, "HSE06": 0.294}, {"member": "In:Ga:Zn = 0:1:5, cooled at 30 K/ps", "note": "r²SCAN's standard error over 7 cells is 0.003.", "r²SCAN": 0.24, "TASK": 0.305, "HSE06": 0.279}], "agreement": {"margin": 0.004, "all methods": {"on_each_member's_sign": {"agree": 6, "disagree": 0}, "on_each_pair's_order": {"agree": 7, "disagree": 0, "too_close_to_tell": 8}}, "TASK against r²SCAN": {"on_each_member's_sign": {"agree": 6, "disagree": 0}, "on_each_pair's_order": {"agree": 11, "disagree": 0, "too_close_to_tell": 4}, "mean_difference": 0.0563, "mean_absolute_difference_as_percent_of_the_mean_size": 20.9, "mean_absolute_difference_in_changes_between_members_as_percent_of_their_mean_size": 36.8}, "HSE06 against r²SCAN": {"on_each_member's_sign": {"agree": 6, "disagree": 0}, "on_each_pair's_order": {"agree": 7, "disagree": 0, "too_close_to_tell": 8}, "mean_difference": 0.0245, "mean_absolute_difference_as_percent_of_the_mean_size": 9.1, "mean_absolute_difference_in_changes_between_members_as_percent_of_their_mean_size": 59.4}}}, {"quantity": "optical permittivity ε∞", "methods_and_checks": ["Plane-wave PAW calculations in the DFT code, on periodic amorphous cells of about 72 metal atoms, which a learned potential quenched and r²SCAN relaxed. The other methods are single points there, and the nuclei are at rest. Each value is from six to eight cells, which the methods share, so they can agree on a difference that is only the cells' scatter. Cells that began to crystallise were dropped, and r²SCAN aged the rest by keeping the lower forms that passing defects set off. Real films are sputtered or grown, and not quenched. DD-PBE0's share of exact exchange is here 1.11 over r²SCAN's ε∞ of the cell."], "members": [{"member": "In:Ga:Zn = 0:1:0, cooled at 10 K/ps", "note": "r²SCAN's standard error over 8 cells is 0.02.", "r²SCAN": 3.55, "DD-PBE0": 3.26}, {"member": "In:Ga:Zn = 0:5:1, cooled at 10 K/ps", "note": "r²SCAN's standard error over 8 cells is 0.01.", "r²SCAN": 3.56, "DD-PBE0": 3.24}, {"member": "In:Ga:Zn = 0:2:1, cooled at 10 K/ps", "note": "r²SCAN's standard error over 8 cells is 0.02.", "r²SCAN": 3.55, "DD-PBE0": 3.19}, {"member": "In:Ga:Zn = 0:1:1, cooled at 10 K/ps", "note": "r²SCAN's standard error over 8 cells is 0.02.", "r²SCAN": 3.67, "DD-PBE0": 3.27}, {"member": "In:Ga:Zn = 0:1:2, cooled at 30 K/ps", "note": "r²SCAN's standard error over 7 cells is 0.02.", "r²SCAN": 3.76, "DD-PBE0": 3.31}, {"member": "In:Ga:Zn = 0:1:5, cooled at 30 K/ps", "note": "r²SCAN's standard error over 7 cells is 0.03.", "r²SCAN": 3.99, "DD-PBE0": 3.47}], "agreement": {"margin": 0.05, "DD-PBE0 against r²SCAN": {"on_each_member's_sign": {"agree": 6, "disagree": 0}, "on_each_pair's_order": {"agree": 8, "disagree": 0, "too_close_to_tell": 7}, "mean_difference": -0.39, "mean_absolute_difference_as_percent_of_the_mean_size": 10.6, "mean_absolute_difference_in_changes_between_members_as_percent_of_their_mean_size": 53.7}}}, {"quantity": "ions' part of the static permittivity", "methods_and_checks": ["Plane-wave PAW calculations in the DFT code, on periodic amorphous cells of about 72 metal atoms, which a learned potential quenched and r²SCAN relaxed. The other methods are single points there, and the nuclei are at rest. Each value is from six to eight cells, which the methods share, so they can agree on a difference that is only the cells' scatter. Cells that began to crystallise were dropped, and r²SCAN aged the rest by keeping the lower forms that passing defects set off. Real films are sputtered or grown, and not quenched. The ions' part is harmonic and at fixed strain, and one soft mode can raise it greatly, so a film's is its cells' median."], "members": [{"member": "In:Ga:Zn = 0:1:0, cooled at 10 K/ps", "note": "r²SCAN's standard error over 8 cells is 0.2.", "r²SCAN": 7.9}, {"member": "In:Ga:Zn = 0:5:1, cooled at 10 K/ps", "note": "r²SCAN's standard error over 8 cells is 0.2.", "r²SCAN": 7.8}, {"member": "In:Ga:Zn = 0:2:1, cooled at 10 K/ps", "note": "r²SCAN's standard error over 8 cells is 0.2.", "r²SCAN": 7.2}, {"member": "In:Ga:Zn = 0:1:1, cooled at 10 K/ps", "note": "r²SCAN's standard error over 8 cells is 0.3.", "r²SCAN": 7.5}, {"member": "In:Ga:Zn = 0:1:2, cooled at 30 K/ps", "note": "r²SCAN's standard error over 7 cells is 0.2.", "r²SCAN": 7.3}, {"member": "In:Ga:Zn = 0:1:5, cooled at 30 K/ps", "note": "r²SCAN's standard error over 7 cells is 0.3.", "r²SCAN": 7.6}]}, {"quantity": "density, in g/cm³", "methods_and_checks": ["Plane-wave PAW calculations in the DFT code, on periodic amorphous cells of about 72 metal atoms, which a learned potential quenched and r²SCAN relaxed. The other methods are single points there, and the nuclei are at rest. Each value is from six to eight cells, which the methods share, so they can agree on a difference that is only the cells' scatter. Cells that began to crystallise were dropped, and r²SCAN aged the rest by keeping the lower forms that passing defects set off. Real films are sputtered or grown, and not quenched."], "members": [{"member": "In:Ga:Zn = 0:1:0, cooled at 10 K/ps", "note": "r²SCAN's standard error over 8 cells is 0.03.", "r²SCAN": 5.26}, {"member": "In:Ga:Zn = 0:5:1, cooled at 10 K/ps", "note": "r²SCAN's standard error over 8 cells is 0.02.", "r²SCAN": 5.2}, {"member": "In:Ga:Zn = 0:2:1, cooled at 10 K/ps", "note": "r²SCAN's standard error over 8 cells is 0.03.", "r²SCAN": 5.08}, {"member": "In:Ga:Zn = 0:1:1, cooled at 10 K/ps", "note": "r²SCAN's standard error over 8 cells is 0.03.", "r²SCAN": 5.17}, {"member": "In:Ga:Zn = 0:1:2, cooled at 30 K/ps", "note": "r²SCAN's standard error over 7 cells is 0.03.", "r²SCAN": 5.14}, {"member": "In:Ga:Zn = 0:1:5, cooled at 30 K/ps", "note": "r²SCAN's standard error over 7 cells is 0.04.", "r²SCAN": 5.27}]}, {"quantity": "mean Ga–O bond, in Å", "methods_and_checks": ["Plane-wave PAW calculations in the DFT code, on periodic amorphous cells of about 72 metal atoms, which a learned potential quenched and r²SCAN relaxed. The other methods are single points there, and the nuclei are at rest. Each value is from six to eight cells, which the methods share, so they can agree on a difference that is only the cells' scatter. Cells that began to crystallise were dropped, and r²SCAN aged the rest by keeping the lower forms that passing defects set off. Real films are sputtered or grown, and not quenched. A metal atom is bonded to each O within 2.65 Å for In, 2.4 for Ga and 2.5 for Zn."], "members": [{"member": "In:Ga:Zn = 0:1:0, cooled at 10 K/ps", "note": "r²SCAN's standard error over 8 cells is 0.002.", "r²SCAN": 1.913}, {"member": "In:Ga:Zn = 0:5:1, cooled at 10 K/ps", "note": "r²SCAN's standard error over 8 cells is 0.002.", "r²SCAN": 1.896}, {"member": "In:Ga:Zn = 0:2:1, cooled at 10 K/ps", "note": "r²SCAN's standard error over 8 cells is 0.002.", "r²SCAN": 1.879}, {"member": "In:Ga:Zn = 0:1:1, cooled at 10 K/ps", "note": "r²SCAN's standard error over 8 cells is 0.002.", "r²SCAN": 1.874}, {"member": "In:Ga:Zn = 0:1:2, cooled at 30 K/ps", "note": "r²SCAN's standard error over 7 cells is 0.004.", "r²SCAN": 1.869}, {"member": "In:Ga:Zn = 0:1:5, cooled at 30 K/ps", "note": "r²SCAN's standard error over 7 cells is 0.005.", "r²SCAN": 1.863}]}, {"quantity": "mean number of bonds of Ga", "methods_and_checks": ["Plane-wave PAW calculations in the DFT code, on periodic amorphous cells of about 72 metal atoms, which a learned potential quenched and r²SCAN relaxed. The other methods are single points there, and the nuclei are at rest. Each value is from six to eight cells, which the methods share, so they can agree on a difference that is only the cells' scatter. Cells that began to crystallise were dropped, and r²SCAN aged the rest by keeping the lower forms that passing defects set off. Real films are sputtered or grown, and not quenched. A metal atom is bonded to each O within 2.65 Å for In, 2.4 for Ga and 2.5 for Zn."], "members": [{"member": "In:Ga:Zn = 0:1:0, cooled at 10 K/ps", "note": "r²SCAN's standard error over 8 cells is 0.02.", "r²SCAN": 4.6}, {"member": "In:Ga:Zn = 0:5:1, cooled at 10 K/ps", "note": "r²SCAN's standard error over 8 cells is 0.02.", "r²SCAN": 4.42}, {"member": "In:Ga:Zn = 0:2:1, cooled at 10 K/ps", "note": "r²SCAN's standard error over 8 cells is 0.02.", "r²SCAN": 4.24}, {"member": "In:Ga:Zn = 0:1:1, cooled at 10 K/ps", "note": "r²SCAN's standard error over 8 cells is 0.02.", "r²SCAN": 4.19}, {"member": "In:Ga:Zn = 0:1:2, cooled at 30 K/ps", "note": "r²SCAN's standard error over 7 cells is 0.03.", "r²SCAN": 4.14}, {"member": "In:Ga:Zn = 0:1:5, cooled at 30 K/ps", "note": "r²SCAN's standard error over 7 cells is 0.04.", "r²SCAN": 4.08}]}, {"quantity": "mean number of bonds of O", "methods_and_checks": ["Plane-wave PAW calculations in the DFT code, on periodic amorphous cells of about 72 metal atoms, which a learned potential quenched and r²SCAN relaxed. The other methods are single points there, and the nuclei are at rest. Each value is from six to eight cells, which the methods share, so they can agree on a difference that is only the cells' scatter. Cells that began to crystallise were dropped, and r²SCAN aged the rest by keeping the lower forms that passing defects set off. Real films are sputtered or grown, and not quenched. A metal atom is bonded to each O within 2.65 Å for In, 2.4 for Ga and 2.5 for Zn."], "members": [{"member": "In:Ga:Zn = 0:1:0, cooled at 10 K/ps", "note": "r²SCAN's standard error over 8 cells is 0.01.", "r²SCAN": 3.07}, {"member": "In:Ga:Zn = 0:5:1, cooled at 10 K/ps", "note": "r²SCAN's standard error over 8 cells is 0.01.", "r²SCAN": 3.11}, {"member": "In:Ga:Zn = 0:2:1, cooled at 10 K/ps", "note": "r²SCAN's standard error over 8 cells is 0.02.", "r²SCAN": 3.15}, {"member": "In:Ga:Zn = 0:1:1, cooled at 10 K/ps", "note": "r²SCAN's standard error over 8 cells is 0.01.", "r²SCAN": 3.33}, {"member": "In:Ga:Zn = 0:1:2, cooled at 30 K/ps", "note": "r²SCAN's standard error over 7 cells is 0.02.", "r²SCAN": 3.51}, {"member": "In:Ga:Zn = 0:1:5, cooled at 30 K/ps", "note": "r²SCAN's standard error over 7 cells is 0.02.", "r²SCAN": 3.75}]}, {"quantity": "mean Zn–O bond, in Å", "methods_and_checks": ["Plane-wave PAW calculations in the DFT code, on periodic amorphous cells of about 72 metal atoms, which a learned potential quenched and r²SCAN relaxed. The other methods are single points there, and the nuclei are at rest. Each value is from six to eight cells, which the methods share, so they can agree on a difference that is only the cells' scatter. Cells that began to crystallise were dropped, and r²SCAN aged the rest by keeping the lower forms that passing defects set off. Real films are sputtered or grown, and not quenched. A metal atom is bonded to each O within 2.65 Å for In, 2.4 for Ga and 2.5 for Zn."], "members": [{"member": "In:Ga:Zn = 0:5:1, cooled at 10 K/ps", "note": "r²SCAN's standard error over 8 cells is 0.003.", "r²SCAN": 2.028}, {"member": "In:Ga:Zn = 0:2:1, cooled at 10 K/ps", "note": "r²SCAN's standard error over 8 cells is 0.007.", "r²SCAN": 2.002}, {"member": "In:Ga:Zn = 0:1:1, cooled at 10 K/ps", "note": "r²SCAN's standard error over 8 cells is 0.003.", "r²SCAN": 2.006}, {"member": "In:Ga:Zn = 0:1:2, cooled at 30 K/ps", "note": "r²SCAN's standard error over 7 cells is 0.004.", "r²SCAN": 1.999}, {"member": "In:Ga:Zn = 0:1:5, cooled at 30 K/ps", "note": "r²SCAN's standard error over 7 cells is 0.002.", "r²SCAN": 1.998}]}, {"quantity": "mean number of bonds of Zn", "methods_and_checks": ["Plane-wave PAW calculations in the DFT code, on periodic amorphous cells of about 72 metal atoms, which a learned potential quenched and r²SCAN relaxed. The other methods are single points there, and the nuclei are at rest. Each value is from six to eight cells, which the methods share, so they can agree on a difference that is only the cells' scatter. Cells that began to crystallise were dropped, and r²SCAN aged the rest by keeping the lower forms that passing defects set off. Real films are sputtered or grown, and not quenched. A metal atom is bonded to each O within 2.65 Å for In, 2.4 for Ga and 2.5 for Zn."], "members": [{"member": "In:Ga:Zn = 0:5:1, cooled at 10 K/ps", "note": "r²SCAN's standard error over 8 cells is 0.04.", "r²SCAN": 4.33}, {"member": "In:Ga:Zn = 0:2:1, cooled at 10 K/ps", "note": "r²SCAN's standard error over 8 cells is 0.05.", "r²SCAN": 4.12}, {"member": "In:Ga:Zn = 0:1:1, cooled at 10 K/ps", "note": "r²SCAN's standard error over 8 cells is 0.03.", "r²SCAN": 4.15}, {"member": "In:Ga:Zn = 0:1:2, cooled at 30 K/ps", "note": "r²SCAN's standard error over 7 cells is 0.03.", "r²SCAN": 4.07}, {"member": "In:Ga:Zn = 0:1:5, cooled at 30 K/ps", "note": "r²SCAN's standard error over 7 cells is 0.02.", "r²SCAN": 4.05}]}]}